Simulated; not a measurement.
{"formula": "Y2Mo3O12", "space_group": "Pbcn", "property": "barrier to an ion's migration", "of": {"ion": "Y", "charge": 3, "mechanism": "vacancy", "path": "the easiest"}, "method": {"name": "a search for hops in the learned potential PET-MAD, which gave no path to be calculated in r²SCAN", "program": "UPET 0.3.1 and ASE 3.30", "known_error": "Ions with a charge of over 2, whose supercells err more, weren't tested against measurements, but plain r²SCAN missed 15 measured barriers of other vacancies by 0.12 eV on average."}, "notes": ["Within one search, any second potential only recalculates the energies, with no atom moved, and its figures aren't given here.", "The remaining notes are on the crystal's structure and ground state.", "A real form can lie above another if it is made at high pressure or temperature. DFT can also misrank two forms, as r²SCAN puts rutile above anatase, and hcp Co above bcc.", "In a wide-gap oxide of Ti, V, Nb, Ta, Mo or W, the gap in r²SCAN is typically 0 to 15% below the measured edge of absorption, by our tests."], "caution": "Some of these results are doubtful; see the notes after them.", "structure": {"cell": {"a": 13.981, "b": 10.019, "c": 10.128}, "sites": [["Y", "8d", 0.118, 0.2492, 0.0327], ["Mo", "4c", 0, 0.974, 0.25], ["Mo", "8d", 0.1434, 0.3924, 0.3838], ["O", "8d", 0.0329, 0.3214, 0.4286], ["O", "8d", 0.0606, 0.1273, 0.865], ["O", "8d", 0.0835, 0.0762, 0.1675], ["O", "8d", 0.1395, 0.4338, 0.9111], ["O", "8d", 0.1645, 0.361, 0.215], ["O", "8d", 0.2353, 0.3212, 0.4802]], "relaxed_in": "r²SCAN", "starting_structure": "a calculated one from the Materials Project"}, "values": {"barrier_eV": null}, "ground_state": {"method": "r²SCAN", "program": "dft", "energy_above_hull_meV_per_atom": 8, "magnetic_order": "none"}, "notes_on_the_results": {"notes": ["No barrier is given, since in the learned potential PET-MAD the atoms round the vacancy rearrange too far for it to be followed from site to site, which can be a sign that the crystal itself is unstable. That rests on structures that the potential relaxed and DFT didn't.", "The remaining notes are on the crystal's structure and ground state.", "The crystal lies 8 meV per atom above another structure of this formula, one built by analogy with a form of Sm₂Mo₃O₁₂, in space group C2/c."]}, "run_times": {"this_property": ["The learned potential PET-MAD, relaxations and nudged elastic bands for a vacancy's hops, unfinished (67 atoms): 49 min on 16 vCPUs (AMD EPYC)."]}}